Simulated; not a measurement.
{"formula": "Sr3Sc2IrO9", "space_group": "P-3m1", "property": "band gap and magnetic moments under pressure", "method": {"name": "r²SCAN, from cells of slightly less and more volume with the shape and atoms relaxed, at 0 K", "program": "dft", "known_error": "In our tests of r²SCAN on nine mostly stiff crystals without moments, the gap's dE/d ln V was on average 1.0 eV from the measured one and its dE/dP 7 meV per GPa, though a soft crystal's error per GPa can be many times that, and those tests say nothing of a magnet's slopes."}, "notes": ["The slopes leave out spin–orbit coupling, which can change them.", "The remaining notes are on the crystal's structure and ground state.", "With spin–orbit coupling a gap in r²SCAN is usually too narrow, so it needn't be nearer the real one than the gap without.", "The magnetic orders were compared without spin–orbit coupling, which is strong on Ir, and can change which is lowest.", "r²SCAN can choose the wrong magnetic order, or give one to a crystal that really has none."], "caution": "Some of these results are doubtful; see the notes after them.", "structure": {"cell": {"a": 5.705, "c": 6.979}, "sites": [["Sr", "1a", 0, 0, 0], ["Sr", "2d", "1/3", "2/3", 0.3161], ["Sc", "2d", "1/3", "2/3", 0.8386], ["Ir", "1b", 0, 0, 0.5], ["O", "3e", 0.5, 0, 0], ["O", "6i", 0.1591, 0.8409, 0.6572]], "relaxed_in": "r²SCAN", "starting_structure": "a guess, made by putting other elements into another crystal's structure, and relaxing or resizing it with learned potentials"}, "values": {"gap_slope_with_pressure_meV_per_GPa": null, "gap_slope_with_log_volume_eV": null, "least_direct_gap_slope_with_log_volume_eV": null, "log_moment_slope_with_log_volume": null, "hydrostatic_bulk_modulus_GPa": null}, "ground_state": {"method": "r²SCAN", "program": "dft", "energy_above_hull_meV_per_atom": 0, "band_gap_eV": 0.68, "band_gap_with_spin_orbit_eV": 0.57, "magnetic_order": "antiferromagnetic"}, "notes_on_the_results": {"notes": ["Under pressure the cell's shape doesn't follow smoothly, so the numbers that follow may be far off, and don't count as results. With 2% less and more volume (steps of 0.02 in ln V), and the shape and atoms relaxed, in the same magnetic order, the pressure changes by +3.12 and −2.86 GPa, which is a bulk modulus of 150 GPa. Each 1% of volume changes a by 0.34% and c by 0.31%. The r²SCAN gap changes by −22 meV when squeezed and by +18 meV when stretched, so dE/d ln V is 1.00 eV and dE/dP is −6.7 meV per GPa. The least direct gap changes by −11 meV when squeezed and by −79 meV when stretched. Those make no single slope. The squeezed side alone gives a dE/d ln V of 0.53 eV and the stretched side −3.96, and neither counts as a result. The integral of the spin density's size, which is 0.20 μB per atom, changes by −0.29% when squeezed and by +0.21% when stretched, so d ln m/d ln V is 0.13.", "Its elastic constants didn't settle whether the structure is mechanically stable, and these results are for it with its symmetry kept.", "The remaining notes are on the crystal's structure and ground state.", "Without a U, the gap in r²SCAN of a compound with moments on an open d shell can be several times too narrow."]}, "run_times": {"this_property": ["r²SCAN relaxation in a fixed cell, 9 runs (30 atoms, 96 k-points, spin-polarised): from 84 s (5 steps) to 2.1 min (8 steps) on 16 vCPUs (AMD EPYC), summing to 15 min.", "r²SCAN single point with band energies, 3 runs (30 atoms, 96 k-points, spin-polarised): from 28 s (bands at 32 k-points) to 37 s (bands at 33 k-points) on 16 vCPUs (AMD EPYC), summing to 96 s.", "Together these used 4.5 vCPU-hours."]}}